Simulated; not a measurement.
{"formula": "Ba2PtAuIn4", "space_group": "Amm2", "property": "Mössbauer parameters", "of": {"nucleus": "197Au"}, "method": {"name": "r²SCAN", "program": "dft", "known_error": "Those of linear gold(I) were 11 to 38% too small, and those of square-planar gold(III) up to 1.9 mm/s off, most of all where the measured one is near zero."}, "notes": ["Spin–orbit coupling is left out, which can move the gradients at and beside Pt, Au and In. In our tests it moved some heavy elements' by next to nothing, and Bi's in Bi₂Se₃ by over half.", "The line was fitted to shifts from −1.47 to +2.45 mm/s, so one outside that range may be further off."], "values": {"sites": {"Au": {"isomer_shift_mm_per_s": null, "quadrupole_splitting_mm_per_s": 1.3, "Vzz_1e21_V_per_m2": 12.1, "asymmetry": 0.27, "Vzz_axis": "along c"}}}, "structure": {"cell": {"a": 8.029, "b": 4.546, "c": 12.268}, "sites": [["Ba", "2a", 0, 0, 0], ["Ba", "2b", 0.5, 0, 0.0988], ["Pt", "2a", 0, 0, 0.2731], ["Au", "2b", 0.5, 0, 0.8208], ["In", "4c", 0.1881, 0, 0.7142], ["In", "4c", 0.3015, 0, 0.385]], "relaxed_in": "r²SCAN", "starting_structure": "a calculated one from the Open Quantum Materials Database"}, "ground_state": {"method": "r²SCAN", "program": "dft", "energy_above_hull_meV_per_atom": 18, "magnetic_order": "none"}, "notes_on_the_results": {"notes": ["The parameters are for atoms at rest. Velocities are for the γ ray of 77.3 keV. The splitting has the sign of eQVzz, for the ground level's tabulated quadrupole moment Q of +547 mb (Stone, IAEA, INDC(NDS)-0833, 2021).", "At Au the isomer shift comes out as +4.10 mm/s.", "By Löwdin's projections in the DFT code, Au's d orbitals hold 9.61 electrons, and dxy + dx²−y² − (dxz + dyz)/2 − dz² is −0.04, with z along the axis of Vzz. These counts move charge from anions to cations, so they compare only between sites with like neighbours, and to about 0.03 electron. A positive imbalance makes Vzz more positive, but uneven p orbitals, which aren't counted, often outweigh it.", "The isomer shift is against a source in Pt, from the density at the nucleus by a straight line that is fitted to the measured shifts of 12 sites. It misses those by nearly a fifth of their range, so the shift isn't given as a value."]}, "run_times": {"this_property": ["r²SCAN single point with electric field gradients (8 atoms, 1,764 k-points): 3.6 min on 4 vCPUs (Intel Xeon).", "r²SCAN single point with electric field gradients on a coarser k-mesh as a check (8 atoms, 864 k-points): 50 s on 4 vCPUs (Intel Xeon).", "r²SCAN single point (8 atoms, 384 k-points): 49 s on 4 vCPUs (AMD EPYC).", "Together these used 21 vCPU-minutes."]}}